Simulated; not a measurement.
{"formula": "TlBiGeS3", "space_group": "P2_1/m", "property": "refractive index and optical absorption", "method": {"name": "r²SCAN+rVV10 by independent particles, moved to HSE06's gap, without excitons, local fields, phonons or spin–orbit coupling", "program": "dft", "known_error": "In our tests on 54 crystals with direct gaps over 1.2 eV, it missed the refractive index measured below the gap by 3% on average, while Abbe numbers were about a quarter too high, and absorption near the edge was often only half the measured."}, "notes": ["If p, d or f levels of Tl and Bi form a band edge, spin–orbit coupling mixes them, which can brighten a weak or forbidden transition, though not one that parity forbids, and can shrink the spread between polarisations.", "The onsets share the error of HSE06's gap. In our tests on 56 compounds of Tl, Pb or Bi, HSE06 without spin–orbit coupling missed the measured gap by 0.5 eV on average, and was usually too wide.", "Coordinates of k are in the reciprocal axes of the conventional cell.", "The remaining notes are on the crystal's structure and ground state.", "The ground state's two gaps alone don't show whether spin–orbit coupling has inverted the bands.", "Without spin–orbit coupling, the gap in r²SCAN+rVV10 of a compound of Pb, Bi or Po can be far wider than the real one, as it is in PbTe and Bi₂Te₃.", "With spin–orbit coupling a gap in r²SCAN+rVV10 is usually too narrow, unless the bands are inverted, so it needn't be nearer the real one than the gap without."], "caution": "Some of these results are doubtful; see the notes after them.", "structure": {"cell": {"a": 9.006, "b": 3.847, "c": 9.229, "beta": 102.73}, "sites": [["Tl", "2e", 0.1807, 0.25, 0.1624], ["Bi", "2e", 0.1739, 0.25, 0.629], ["Ge", "2e", 0.5297, 0.25, 0.1186], ["S", "2e", 0.4947, 0.25, 0.7163], ["S", "2e", 0.7974, 0.25, 0.1448], ["S", "2e", 0.8618, 0.25, 0.5971]], "relaxed_in": "r²SCAN+rVV10", "starting_structure": "a calculated one from the Alexandria database"}, "values": {"refractive_index_at_long_wavelengths": 3.39, "electronic_permittivity": 11.5, "refractive_index_at_589_nm": 4.2, "refractive_index_at_589_nm_by_polarisation": {"at 6° from c": 3.87, "nearly perpendicular to the bc plane": 4.11, "along b": 4.61}, "birefringence_at_long_wavelengths": 0.382, "birefringence_at_589_nm": 0.742, "abbe_number": null, "onset_of_direct_absorption_at_1_per_μm_eV": 1.53, "onset_above_band_gap_eV": 0.49, "onset_of_direct_absorption_at_10_per_μm_eV": 1.84, "direct_absorption_at_589_nm_per_μm": 8.5, "efficiency_of_an_ideal_solar_cell_0.5_μm_thick_by_direct_absorption_percent": 18.8}, "ground_state": {"method": "r²SCAN+rVV10", "program": "dft", "energy_above_hull_meV_per_atom": 75, "magnetic_order": "none"}, "notes_on_the_results": {"notes": ["Every transition is moved up by 0.29 eV, which makes the least direct gap 1.52 eV, as in HSE06. The band gap in HSE06 is 1.04 eV, and without phonons nothing is absorbed between the two.", "The transition across r²SCAN+rVV10's least direct gap, at a point near k = (0, 0.11, 0), is weak: its Kane energy 2|p|²/m is 0.95 eV, as a mean over polarisations. The first transition at that point whose mean Kane energy is 1 eV or more lies 0.66 eV higher.", "Some polarisation reaches 1 per μm at 1.52 eV, and at 1.74 eV all of them do, a spread of 0.22 eV. The first polarisation lies along b and the last at 6° from a, 90° apart.", "Up to 9 eV, the mean ε₂, smoothed by 0.1 eV, has a peak of 20 at 4.0 eV.", "Light of 589 nm lies above the direct gap, so the index there is the real part of a complex one, which we haven't tested and which can change fast with the wavelength. The mean index rises by 0.2250 from 656 to 486 nm, for an Abbe number of 14.3, which doesn't count, since the crystal absorbs at or near those wavelengths.", "Sunlight (AM1.5G) offers 46.2 mA/cm² above the band gap of 1.04 eV, of which a film 500 nm thick on a mirror, with no reflection at its front, absorbs 27.9 by direct transitions. With only the radiative loss of a perfect absorber with that gap, a film's efficiency would be 18.8%. With so indirect a gap a real film also absorbs with a phonon's help, as silicon does, and could be far more efficient.", "Spin–orbit coupling, which is left out, narrows the least direct gap by 0.35 eV, and may move the onsets by as much. The absorption at 589 nm could then be much stronger. A solar cell's efficiency could be far from this one.", "The remaining notes are on the crystal's structure and ground state.", "The crystal's relaxation moved far from the starting structure.", "The crystal's strongest bonds, judged by their lengths, formed layers before its relaxation, and now form a three-dimensional network."]}, "run_times": {"this_property": ["HSE06 single point with band energies (12 atoms, 48 k-points, bands at 8 k-points): 29 s on 16 vCPUs (Intel Xeon).", "r²SCAN+rVV10 single point with independent-particle optics (12 atoms, 48 k-points, 117 bands, k·p interpolation between the k-points): 1.9 min on 4 vCPUs (Intel Xeon).", "r²SCAN+rVV10 single point with independent-particle optics (12 atoms, 48 k-points, 1 k-point for the optics, 19 empty bands): 35 s on 4 vCPUs (Intel Xeon).", "Together these used 18 vCPU-minutes."]}}